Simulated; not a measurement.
{"formula": "V2O5", "space_group": "C2/m", "property": "electronic permittivity and Born charges", "method": {"name": "HSE06 perturbation theory, with the ions held, on the structure from r²SCAN", "program": "dft", "known_error": "In our tests of HSE06 on 19 crystals without moments, the electronic permittivity was typically 2% from the measured one, and at worst 35% too low."}, "notes": ["The indices and the reflectance, at normal incidence, hold well below the gap and above the vibrations, and the polarisability is by Clausius and Mossotti's relation. A single permittivity is a mean over directions, and the single index and the reflectance follow from the mean electronic permittivity. The principal indices are listed lowest first, and the birefringence is their spread.", "Tensors have x along a and y in the plane of a and b, and a Born tensor is that of the atom at its site's listed position, with a row for each direction of the field. An element's sites are numbered in the structure's order.", "The structure's stability wasn't tested in HSE06.", "The remaining notes are on the crystal's structure and ground state.", "In our tests on thirteen oxides of pentavalent V, the gap in r²SCAN was from 13% narrower than the measured one to 30% wider, and more often wider."], "caution": "The crystal's structure or ground state is in some doubt; see the notes after the results.", "values": {"electronic_permittivity": 4.55, "refractive_index": 2.13, "principal_refractive_indices": [1.892, 2.188, 2.3], "birefringence": 0.408, "reflectance_below_the_gap": 0.131, "electronic_polarisability_Å3_per_formula_unit": 11.6, "electronic_permittivity_tensor": [[5.25, 0, 0.26], [0, 4.79, 0], [0.26, 0, 3.62]], "born_charges_e": [{"site": "V", "mean": 5.47, "tensor": [[6.62, 0, 0.65], [0, 5.99, 0], [0.58, 0, 3.79]]}, {"site": "O1", "mean": -3.07, "tensor": [[-7.12, 0, -2.07], [0, -1.0, 0], [-1.44, 0, -1.09]]}, {"site": "O2", "mean": -1.19, "tensor": [[-0.54, 0, -0.28], [0, -0.57, 0], [-0.07, 0, -2.46]]}, {"site": "O3", "mean": -2.74, "tensor": [[-2.52, 0, 0.67], [0, -4.93, 0], [0.21, 0, -0.79]]}]}, "measured": ["Measured on V2O5 (Pmmn): electronic permittivity 4.", "Measured on V2O5 (Pmmn): refractive index 2.42."], "structure": {"cell": {"a": 11.46, "b": 3.545, "c": 4.395, "beta": 90.1}, "sites": [["V", "4i", 0.1483, 0, 0.1108], ["O", "2a", 0, 0, 0], ["O", "4i", 0.1456, 0, 0.4688], ["O", "4i", 0.3186, 0, -0.0035]], "relaxed_in": "r²SCAN", "starting_structure": "a calculated one from the Open Quantum Materials Database"}, "ground_state": {"method": "r²SCAN", "program": "dft", "energy_above_hull_meV_per_atom": 13, "magnetic_order": "none"}, "notes_on_the_results": {"notes": ["Light that passes straight through the layers has indices of 2.188 and 2.287, which differ by 0.099.", "The remaining notes are on the crystal's structure and ground state.", "The crystal lies 13 meV per atom above another structure of this formula, one from our own calculations in space group P4/n."]}, "run_times": {"this_property": ["HSE06 single point (7 atoms, 48 k-points): 9 s on 16 vCPUs (AMD EPYC).", "HSE06 DFPT permittivity and Born charges with their ground state (7 atoms, 48 k-points, 48-point k-mesh for the field's response in a reduced basis, 320-point k-mesh for the sum of the electric susceptibility, 48-point k-mesh for the exact exchange in that response): 23 min on 16 vCPUs (AMD EPYC).", "Together these used 6.0 vCPU-hours."]}}